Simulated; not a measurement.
{"formula": "La3Al2VO9", "space_group": "C2/m", "property": "electric field gradients and quadrupole couplings", "method": {"name": "r²SCAN+U (U = 1 eV on V)", "program": "dft", "known_error": "In our tests on 74 crystals, none a known magnet or with a U, 83 quadrupole couplings lay typically 10% from the measured ones, but small ones can be far off, and in four salts with nearly degenerate d orbitals Fe's Mössbauer splittings were mostly 1.6 to 3 times too large."}, "notes": ["The gradients are for atoms at rest. Vzz is the tensor's principal value of largest size. A coupling is the size of eQVzz/h, for the isotope's tabulated quadrupole moment Q (Stone, IAEA, INDC(NDS)-0833, 2021). A site's number counts its element's sites in the structure's order.", "The gradients are those of the magnetic state, whose order, uneven filling of the orbitals or slight distortion can give a site a gradient or an asymmetry that the structure's symmetry forbids. Where it makes a site's atoms differ, the largest is given. An NQR line leaves out the hyperfine field of that order, which would split it.", "The remaining notes are on the crystal's structure and ground state.", "In our tests on oxides, the gap in r²SCAN with a U missed measured ones by 0.5 eV on average, and was about as often too wide as too narrow.", "r²SCAN+U can choose the wrong magnetic order, or give one to a crystal that really has none.", "With a U, an order of the d orbitals can distort a crystal far more than it really does."], "caution": "Some of these results are doubtful; see the notes after them.", "structure": {"cell": {"a": 9.41, "b": 5.389, "c": 6.648, "beta": 90.85}, "sites": [["La", "2a", 0, 0, 0], ["La", "4i", 0.3326, 0, 0.6675], ["Al", "4i", 0.3343, 0, 0.1617], ["V", "2c", 0, 0, 0.5], ["O", "2b", 0, 0.5, 0], ["O", "4e", 0.25, 0.25, 0], ["O", "4i", 0.1765, 0, 0.3308], ["O", "8j", 0.0805, 0.2552, 0.6753]], "relaxed_in": "r²SCAN+U (U = 1 eV on V)", "starting_structure": "a calculated one from the Alexandria database"}, "values": {"sites": {"La1": {"Vzz_1e21_V_per_m2": 2.45, "asymmetry": 0.32, "isotope": "139La", "quadrupole_coupling_size_MHz": 12.2, "highest_NQR_line_MHz": 2.58}, "La2": {"Vzz_1e21_V_per_m2": 2.18, "asymmetry": 0.94, "isotope": "139La", "quadrupole_coupling_size_MHz": 10.9, "highest_NQR_line_MHz": 2.11}, "Al": {"Vzz_1e21_V_per_m2": 0.031, "asymmetry": 0.77, "Vzz_axis": "at 53° to its shortest bond (to O)", "isotope": "27Al", "quadrupole_coupling_size_MHz": 0.11, "highest_NQR_line_MHz": 0.03}, "V": {"Vzz_1e21_V_per_m2": -7.83, "asymmetry": 0.02, "isotope": "51V", "quadrupole_coupling_size_MHz": 9.84, "highest_NQR_line_MHz": 2.11}, "O1": {"Vzz_1e21_V_per_m2": 1.82, "asymmetry": 0.08, "isotope": "17O", "quadrupole_coupling_size_MHz": 1.13, "highest_NQR_line_MHz": 0.337}, "O2": {"Vzz_1e21_V_per_m2": 1.65, "asymmetry": 0.14, "isotope": "17O", "quadrupole_coupling_size_MHz": 1.02, "highest_NQR_line_MHz": 0.304}, "O3": {"Vzz_1e21_V_per_m2": 1.47, "asymmetry": 0.08, "isotope": "17O", "quadrupole_coupling_size_MHz": 0.911, "highest_NQR_line_MHz": 0.273}, "O4": {"Vzz_1e21_V_per_m2": -1.47, "asymmetry": 0.56, "isotope": "17O", "quadrupole_coupling_size_MHz": 0.907, "highest_NQR_line_MHz": 0.258}}}, "ground_state": {"method": "r²SCAN+U", "program": "dft", "energy_above_hull_meV_per_atom": 24, "magnetic_order": "antiferromagnetic"}, "notes_on_the_results": {"notes": ["By Löwdin's projections, Al's p orbital along the axis of Vzz holds 0.47 electrons, and the two across it 0.47 each on average. These counts move charge from anions to cations, so they compare only between sites with like neighbours, and to about 0.03 electron. In our tests an imbalance of under 0.2 electron followed the gradient poorly.", "Where the asymmetry is near 1, Vzz's sign and axis say little.", "The remaining notes are on the crystal's structure and ground state.", "The crystal's relaxation began in space group P-3m1 with 15 atoms in the primitive cell, and didn't keep that symmetry.", "The electrons with a U may settle in several states, and this is the lowest that a search found in this cell."]}, "run_times": {"this_property": ["r²SCAN+U single point with electric field gradients (30 atoms, 144 k-points, spin-polarised): 39 s on 16 vCPUs (AMD EPYC).", "r²SCAN+U single point (30 atoms, 144 k-points, spin-polarised): 43 s on 16 vCPUs (AMD EPYC).", "Together these used 22 vCPU-minutes."]}}